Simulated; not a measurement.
{"formula": "RhPS4", "space_group": "P-1", "property": "orbital make-up of the electronic states", "method": {"name": "r²SCAN+rVV10, with Löwdin's projections of the states", "program": "our DFT code", "known_error": "In our tests on 61 crystals, our DFT code and VASP agreed within 0.05 eV on a centre and 1 point on a share nine times in ten, but another choice of orbitals often changes a share by 10 to 60% of itself, and typically moves a centre by 0.1 eV, or by 0.3 for an early metal's d and 0.7 for a metal's p."}, "notes": ["Our DFT code projects the states on free atoms' orbitals, made orthogonal by Löwdin's method, and our own script averages over energy, so counts and shares are approximate.", "A shell's centre is the mean energy of the middle 80% of its filled states, over all its element's atoms, and its marks are the means around their 10% and 90% points. Its count includes its share of the bonds, so a formally empty shell has one too.", "Energies are from the valence-band top, and states are counted down to −12 eV, or −17 for P 3p and S 3p. A shell may have gaps between its marks, so its centre is a mean and needn't be a level. Weight in a distant band can pull a mark far out, and the centre too.", "The shares of the highest filled and the lowest empty state are means over any states that are degenerate with them. Those within 0.3 eV can differ, since a flatter band nearby can outweigh that state.", "The rest of the states lies in shells that aren't named, such as most elements' outer s, or in no orbital, as between the atoms. Most metals' empty p shells aren't projected on, so their neighbours' counts and shares take in part of that weight.", "The remaining notes are on the crystal's structure and ground state.", "The gap in r²SCAN+rVV10 is typically 20 to 30% too narrow, by our tests."], "structure": {"cell": {"a": 5.853, "b": 6.547, "c": 6.853, "alpha": 94.74, "beta": 100.21, "gamma": 89.03}, "sites": [["Rh", "2i", 0.2281, 0.3879, 0.3859], ["P", "2i", 0.2944, 0.7308, 0.7339], ["S", "2i", 0.0581, 0.7283, 0.912], ["S", "2i", 0.0698, 0.7214, 0.457], ["S", "2i", 0.4329, 0.0853, 0.2534], ["S", "2i", 0.4613, 0.4455, 0.711]], "relaxed_in": "r²SCAN+rVV10", "starting_structure": "a calculated one from the Open Quantum Materials Database"}, "values": {"filled_shells": {"Rh 4d": {"electrons_per_atom": 7.9, "centre_eV": -2.42, "lower_mark_eV": -5.3, "upper_mark_eV": -0.7}, "P 3p": {"electrons_per_atom": 2.8, "centre_eV": null, "lower_mark_eV": null, "upper_mark_eV": -3.3}, "S 3p": {"electrons_per_atom": 4.4, "centre_eV": -3.26, "lower_mark_eV": -6.6, "upper_mark_eV": -0.7}}, "shares_within_0.3_eV_of_the_valence_band_top_percent": {"S 3p": 73, "Rh 4d": 23, "P 3p": 1, "the rest": 3}, "shares_within_0.3_eV_of_the_conduction_band_bottom_percent": {"S 3p": 45, "Rh 4d": 41, "P 3p": 4, "the rest": 10}, "shares_of_the_highest_filled_state_percent": {"S 3p": 76, "Rh 4d": 20, "P 3p": 1, "the rest": 3}, "shares_of_the_lowest_empty_state_percent": {"Rh 4d": 44, "S 3p": 41, "P 3p": 5, "the rest": 10}}, "ground_state": {"method": "r²SCAN+rVV10", "program": "our DFT code", "energy_above_hull_meV_per_atom": 81, "magnetic_order": "none"}, "notes_on_the_results": {"notes": ["Part of P 3p lies far down, among the s bands, which pull its lower mark down to −13.8 eV, and can pull its centre too, which comes out at −8.11 eV, so neither is given as a value.", "The remaining notes are on the crystal's structure and ground state.", "The crystal lies 81 meV per atom above another structure of this formula, one from our own calculations in space group C2/m."]}, "run_times": {"this_property": ["Our DFT code, r²SCAN+rVV10 single point with density of states (12 atoms, 80 k-points, 810-point k-mesh for the density of states): 38 s on 16 vCPUs (AMD EPYC)."]}}